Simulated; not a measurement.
{"material": "HfPd₃ on GaN(0001)", "family": "contacts to nitride semiconductors", "design": {"semiconductor": "GaN", "face": "(0001)", "contact": "HfPd3"}, "name": "HfPd₃ on GaN(0001)", "semiconductor": "GaN", "semiconductor_face": "(0001)", "contact": "HfPd3", "contact_structure": "relaxed from COD 1523506", "contact_space_group": "P6_3/mmc", "spin": "none, so any magnetic order is left out", "terminating_element": null, "segregated_element": null, "method": "Periodic cells of alternating semiconductor and contact, each with two interfaces and its own orientation of the contact, which takes the strain. The learned potential PET-MAD chose each cell's endings and arrangement. Our DFT code then relaxed all but the semiconductor's middle in r²SCAN (PAW, 480 eV). A barrier joins r²SCAN's Fermi level to the bulk's HSE06 band edges through the electrostatic potential in that middle, with spin–orbit coupling in the valence edge. It is the named face's, and the interface energy is the mean of that face's and the opposite one's. The interface energy is against the bulk semiconductor and the strained contact, whose strain energy is the learned potential's, at the chemical potentials given, which are in the middle of any range that is left free, and against the pure element for any added atoms. That with no reservoir has each cell at the potentials that favour it least, of those that the two crystals allow. A relaxation has settled once its forces are under 0.12 eV/Å and the next step promises under 0.03 eV, or once they are under 0.35 eV/Å and two steps have gained under 0.03 eV.", "check_against_measurements": {"summary": "This method failed its comparison with measurements on such contacts. Against published electron barriers of 13 contacts on GaN and AlN, it was 1.16 eV off (root mean square), though studies of n-type and p-type layers differ by more than that among themselves. Within one study, the difference between two contacts was 1.00 eV off, which is worse than the 0.42 eV of predicting none. AlGaN₂, BN, most compounds and interface energies are unchecked. That comparison came before the search was made to favour stoichiometric faces, and a rerun of most of its cases was still worse than predicting none. The calculated gaps of GaN and AlN are 3.15 and 5.61 eV, against a measured 3.43 (Liu et al., MRS Proceedings) and 6.02 (Physical Review B 82, 075208, 2010). So these values are this method's, and aren't known to be a real contact's.", "properties": {}}, "notes": ["with one cell, the barrier is that of the arrangement found, and another search could give a different one", "on this polar face the barrier is rough, as the potential's slope in the semiconductor's middle is followed in a straight line to the face", "every interface is clean and at 0 K; the search lets the outer 3 to 4 Å of each crystal mix, which for a reactive metal can take up most or all of the contact, as that may be only 11 Å thick", "the search is short and can miss the lowest arrangement, and the barriers have no image lowering or band bending", "the k-mesh is shifted to leave out the zone's centre, so states at a band's very edge aren't sampled; a negative barrier means that the Fermi level lies in the band, and its size is rough", "VASP supplied the band edges' small steps from the k-mesh to the true extrema, and the spin–orbit shift", "in choosing the cells, any more or less N than a stoichiometric face has was priced at whichever end of the semiconductor's range of chemical potentials favours it least", "the search could add or remove outer atoms, so the element that meets the contact needn't be the one that usually ends this face"], "electron_barrier_eV": 1.36, "hole_barrier_eV": 1.79, "hse06_band_gap_eV": 3.15, "interface_energy_J_per_m2": 1.6, "interface_energy_with_no_reservoir_J_per_m2": 1.6, "values_are": "means over the cells", "cells_without_a_result": 0, "barrier_standard_error_eV": 0.27, "barrier_standard_error_is": "from the 0.27 eV by which such a contact's cells usually scatter", "chemical_potentials_against_the_elements_eV": {"Ga": -0.65, "N": -0.65, "Hf": -1.78, "Pd": -0.59}, "cells": [{"contact_face": "(0001)", "contact_strains_percent": [-1.7, -1.7], "area_angstrom2": 26.4, "formula": "Ga27Hf7N27Pd21", "electron_barrier_eV": 1.36, "hole_barrier_eV": 1.79, "interface_energy_J_per_m2": 1.6, "rough_electron_barrier_at_the_opposite_face_eV": 0.7, "k_mesh": [6, 6, 1], "largest_force_eV_per_angstrom": 0.014, "relaxation_settled": true, "thickest_mixed_layer_angstrom": 0.0, "contact_atoms": 28, "contact_atoms_over_3.6_angstrom_from_the_semiconductors": 20, "structure_from_the_learned_potential": {"lattice_angstrom": [[0.0, 5.523, 0.0], [-4.783, -2.761, 0.0], [-1.607, -0.918, 39.987]], "species": ["Hf", "Pd", "Pd", "Pd", "Pd", "Pd", "Pd", "Hf", "N", "N", "N", "Ga", "Ga", "Ga", "N", "N", "N", "Ga", "Ga", "Ga", "N", "N", "N", "Ga", "Ga", "Ga", "N", "N", "N", "Ga", "Ga", "Ga", "N", "N", "N", "Ga", "Ga", "Ga", "N", "N", "N", "Ga", "Ga", "Ga", "N", "N", "N", "Ga", "Ga", "Ga", "N", "N", "N", "Ga", "Ga", "Ga", "N", "N", "Ga", "Ga", "Ga", "N", "Hf", "Pd", "Pd", "Pd", "Pd", "Pd", "Pd", "Hf", "Hf", "Pd", "Pd", "Pd", "Pd", "Pd", "Pd", "Hf", "Hf", "Pd", "Pd", "Pd"], "cartesian_positions_angstrom": [[-3.186, -1.843, -15.245], [-3.195, 0.959, -15.158], [-0.823, -0.494, -15.157], [-0.753, 2.288, -15.16], [-2.322, 2.334, -12.943], [-2.445, -0.42, -12.94], [0.002, 0.851, -12.942], [0.005, 3.685, -12.23], [-3.275, 0.051, -10.743], [-4.776, 2.657, -10.741], [-1.5, 2.816, -10.74], [-3.098, 1.89, -10.039], [-4.778, -1.018, -10.038], [-1.673, -0.871, -10.037], [-3.17, 1.85, -8.111], [-4.78, -0.936, -8.11], [-1.606, -0.91, -8.109], [-1.584, 2.767, -7.449], [-4.779, 2.754, -7.449], [-3.193, 0.006, -7.449], [-3.189, 0.002, -5.515], [0.002, -0.002, -5.515], [-1.59, 2.763, -5.515], [0.002, 1.84, -4.86], [-1.593, -0.919, -4.86], [-3.186, 1.842, -4.86], [0.0, 1.841, -2.917], [-1.594, -0.92, -2.917], [-3.188, 1.841, -2.917], [-3.188, 0.0, -2.277], [0.0, 0.0, -2.277], [-1.594, 2.761, -2.277], [-3.188, 0.0, -0.32], [0.0, 0.0, -0.32], [-1.594, 2.761, -0.32], [0.0, 1.841, 0.32], [-1.594, -0.92, 0.32], [-3.188, 1.841, 0.32], [0.0, 1.841, 2.277], [-1.594, -0.92, 2.277], [-3.188, 1.841, 2.277], [-3.188, 0.0, 2.917], [0.0, 0.0, 2.917], [-1.594, 2.761, 2.917], [-3.19, -0.001, 4.868], [-0.002, -0.002, 4.881], [-1.596, 2.76, 4.878], [0.004, 1.845, 5.502], [-1.603, -0.919, 5.503], [-3.188, 1.833, 5.503], [-1.612, 4.605, 7.467], [0.007, 1.849, 7.467], [-3.189, 1.824, 7.467], [-3.192, -0.002, 8.135], [-0.004, -0.001, 8.054], [-1.598, 2.76, 8.071], [-0.004, -0.002, 9.983], [-1.597, 2.76, 10.018], [-3.207, 1.906, 10.716], [-1.532, 4.581, 10.716], [-0.053, 1.792, 10.716], [-3.192, -0.002, 10.19], [-3.196, -0.003, 13.229], [-0.816, 4.121, 13.116], [-3.176, 2.758, 13.118], [-0.814, 1.394, 13.116], [-2.391, 1.374, 15.468], [-0.008, 2.764, 15.47], [-2.404, 4.132, 15.47], [-0.007, 5.516, 15.482], [-1.602, 2.759, 17.874], [-3.984, 1.365, 17.801], [-1.618, -0.003, 17.801], [-3.987, -1.367, 17.802], [-2.402, 4.144, 20.146], [0.0, 2.762, 20.148], [-2.399, 1.374, 20.149], [-0.008, 5.521, 20.135], [-3.199, -0.001, 22.599], [-0.827, 4.128, 22.458], [-3.174, 2.752, 22.459], [-0.809, 1.406, 22.461]]}, "structure_relaxed_in_r2scan": {"lattice_angstrom": [[0.0, 5.523, 0.0], [-4.783, -2.761, 0.0], [-1.604, -0.928, 39.928]], "species": ["Hf", "Pd", "Pd", "Pd", "Pd", "Pd", "Pd", "Hf", "N", "N", "N", "Ga", "Ga", "Ga", "N", "N", "N", "Ga", "Ga", "Ga", "N", "N", "N", "Ga", "Ga", "Ga", "N", "N", "N", "Ga", "Ga", "Ga", "N", "N", "N", "Ga", "Ga", "Ga", "N", "N", "N", "Ga", "Ga", "Ga", "N", "N", "N", "Ga", "Ga", "Ga", "N", "N", "N", "Ga", "Ga", "Ga", "N", "N", "Ga", "Ga", "Ga", "N", "Hf", "Pd", "Pd", "Pd", "Pd", "Pd", "Pd", "Hf", "Hf", "Pd", "Pd", "Pd", "Pd", "Pd", "Pd", "Hf", "Hf", "Pd", "Pd", "Pd"], "cartesian_positions_angstrom": [[-3.18, -1.839, -15.182], [-3.198, 0.963, -15.116], [-0.816, -0.492, -15.12], [-0.748, 2.297, -15.119], [-2.309, 2.34, -12.907], [-2.457, -0.418, -12.911], [0.006, 0.836, -12.912], [0.007, 3.686, -12.32], [-3.272, 0.046, -10.714], [-4.778, 2.665, -10.713], [-1.513, 2.812, -10.717], [-3.112, 1.884, -10.046], [-4.783, -1.007, -10.049], [-1.668, -0.877, -10.048], [-3.176, 1.847, -8.093], [-4.783, -0.935, -8.095], [-1.607, -0.914, -8.095], [-1.588, 2.765, -7.457], [-4.783, 2.754, -7.457], [-3.195, 0.003, -7.457], [-3.191, 0.001, -5.508], [-0.0, -0.003, -5.508], [-1.592, 2.763, -5.507], [-0.0, 1.839, -4.866], [-1.595, -0.92, -4.866], [-3.188, 1.841, -4.867], [0.0, 1.841, -2.917], [-1.594, -0.92, -2.917], [-3.188, 1.841, -2.917], [-3.188, 0.0, -2.277], [0.0, 0.0, -2.277], [-1.594, 2.761, -2.277], [-3.188, 0.0, -0.32], [0.0, 0.0, -0.32], [-1.594, 2.761, -0.32], [0.0, 1.841, 0.32], [-1.594, -0.92, 0.32], [-3.188, 1.841, 0.32], [0.0, 1.841, 2.277], [-1.594, -0.92, 2.277], [-3.188, 1.841, 2.277], [-3.188, 0.0, 2.917], [0.0, 0.0, 2.917], [-1.594, 2.761, 2.917], [-3.189, 0.001, 4.857], [-0.001, 0.001, 4.872], [-1.595, 2.762, 4.872], [0.007, 1.846, 5.509], [-1.603, -0.915, 5.509], [-3.19, 1.832, 5.509], [-1.613, 4.614, 7.458], [0.016, 1.851, 7.458], [-3.191, 1.822, 7.458], [-3.19, 0.001, 8.158], [-0.002, 0.001, 8.071], [-1.596, 2.762, 8.07], [-0.002, 0.002, 9.988], [-1.597, 2.763, 9.986], [-3.195, 1.924, 10.739], [-1.524, 4.565, 10.736], [-0.073, 1.799, 10.738], [-3.191, 0.001, 10.204], [-3.186, -0.005, 13.138], [-0.822, 4.124, 13.135], [-3.156, 2.739, 13.137], [-0.792, 1.408, 13.137], [-2.383, 1.371, 15.472], [0.001, 2.765, 15.471], [-2.397, 4.134, 15.47], [0.003, 5.519, 15.444], [-1.596, 2.753, 17.82], [-3.973, 1.353, 17.795], [-1.618, -0.01, 17.795], [-3.976, -1.368, 17.794], [-2.396, 4.139, 20.135], [0.004, 2.755, 20.135], [-2.394, 1.368, 20.133], [-0.001, 5.514, 20.129], [-3.19, -0.006, 22.545], [-0.818, 4.114, 22.448], [-3.162, 2.748, 22.448], [-0.807, 1.4, 22.449]]}}], "run_times": ["structure search with the learned potential PET-MAD (82 atoms): 432 s on 16 vCPUs (Intel Xeon).", "r²SCAN relaxation in our DFT code (82 atoms): 384 s on 16 vCPUs (AMD EPYC).", "r²SCAN single point in our DFT code (82 atoms): 290 s on 16 vCPUs (AMD EPYC)."]}